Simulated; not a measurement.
{"material": "Pd(001) on IrO₂(110) (rutile structure)", "family": "metal films on metallic oxides", "design": {"metal": "Pd(001)", "substrate": "IrO2(110)"}, "interface": "Pd(001) on IrO₂(110) (rutile structure)", "metal_structure": "fcc", "model": "A clean film on a clean face, at 0 K. It is strained to a common cell with at least six of its atoms to a layer, and never to a smaller one or a multiple of that, even where the two lattices match, so it usually meets the face at many different sites. The work of adhesion is the work to part them, or twice the metal's surface energy if that is less. The contact angle follows from it by the Young–Dupré equation.", "method": "r²SCAN+rVV10 with PAW at 450 eV, in the DFT code. The learned potential PET-MAD searched for the face's reconstruction and the film's placing, and DFT relaxed the lowest that it found, with the ceramic's lower half held and the film's outer layers rigid. There is no dipole correction. Each material's crystal and surface energy, and an insulator's band edges, were calculated once beforehand, and aren't among this design's timed runs.", "check_against_measurements": {"summary": "No measurement of wetting was found for these crystals, so the values are unchecked. On insulating oxides and halides, the same method's changes were 0.73 J/m² off, against 0.84 for predicting none.", "properties": {}}, "known_limit": "There is no Hubbard U, and no spin unless the metal is a magnet, so the oxide's metal ions at the cut face may be poorly described.", "work_of_adhesion_J_per_m2": 2.3, "work_to_part_J_per_m2": 2.3, "work_to_part_before_sides_relax_J_per_m2": 2.66, "work_to_part_by_PET_MAD_J_per_m2": 1.7, "given_back_as_sides_relax_J_per_m2": {"film": 0.14, "ceramic": 0.22}, "contact_angle_degrees": 85, "metal_surface_energy_J_per_m2": 2.1, "ceramic_surface_energy_mean_of_both_faces_J_per_m2": 2.08, "first_layer_above_highest_ceramic_atom_angstrom": 1.5, "first_layer_to_nearest_ceramic_atom": {"Pd–O": {"least_angstrom": 1.99, "mean_angstrom": 2.4, "film_atoms": 13, "film_atoms_near_the_least": 7, "near_means_within_angstrom": 0.35}, "Pd–Ir": {"least_angstrom": 2.6, "mean_angstrom": 2.94, "film_atoms": 13, "film_atoms_near_the_least": 6, "near_means_within_angstrom": 0.35}}, "in_the_top_angstrom_of_a_cell_of_the_bare_face": "1 O", "area_angstrom2": 99.9, "film_principal_strains": [0.053, -0.036], "angle_as_laid_between_film_shortest_in_plane_bond_and_face_shortest_repeat_degrees": 31.0, "k_mesh": [4, 2, 1], "crystals": ["IrO₂ is indexed in P42/mnm, with a = 4.473 Å, c = 3.159 Å, as DFT relaxed it. It started from the Crystallography Open Database's entry 2101854, which PET-MAD relaxed first."], "structure_relaxed_by_PET_MAD": {"cell_angstrom": [[-6.326, 0.0, 0.0], [0.0, -15.796, 0.0], [0.0, 0.0, 27.158]], "elements": ["O", "O", "O", "O", "O", "O", "O", "O", "O", "O", "O", "O", "O", "O", "O", "Ir", "Ir", "Ir", "Ir", "Ir", "Ir", "Ir", "Ir", "Ir", "Ir", "O", "O", "O", "O", "O", "O", "O", "O", "O", "O", "O", "O", "O", "O", "O", "O", "O", "O", "O", "O", "Ir", "Ir", "Ir", "Ir", "Ir", "Ir", "Ir", "Ir", "Ir", "Ir", "O", "O", "O", "O", "O", "O", "O", "O", "O", "O", "O", "O", "O", "O", "O", "O", "O", "O", "O", "O", "Ir", "Ir", "Ir", "Ir", "Ir", "Ir", "Ir", "Ir", "Ir", "Ir", "O", "O", "O", "O", "O", "Pd", "Pd", "Pd", "Pd", "Pd", "Pd", "Pd", "Pd", "Pd", "Pd", "Pd", "Pd", "Pd", "Pd", "Pd", "Pd", "Pd", "Pd", "Pd", "Pd", "Pd", "Pd", "Pd", "Pd", "Pd", "Pd", "Pd", "Pd", "Pd", "Pd", "Pd", "Pd", "Pd", "Pd", "Pd", "Pd", "Pd", "Pd", "Pd", "Pd", "Pd", "Pd", "Pd", "Pd", "Pd", "Pd", "Pd", "Pd", "Pd", "Pd", "Pd", "Pd"], "positions_angstrom": [[-3.16, -12.636, 5.5], [-3.16, -9.477, 5.5], [-3.16, -6.317, 5.5], [-3.16, -3.158, 5.5], [-3.16, -15.795, 5.5], [-5.11, -11.056, 6.649], [-5.11, -7.897, 6.649], [-5.11, -4.738, 6.649], [-5.11, -1.579, 6.649], [-5.11, -14.216, 6.649], [-1.201, -11.056, 6.635], [-1.201, -7.897, 6.635], [-1.201, -4.738, 6.635], [-1.201, -1.579, 6.635], [-1.201, -14.215, 6.635], [-6.318, -12.636, 6.73], [-6.318, -9.477, 6.73], [-6.318, -6.318, 6.73], [-6.318, -3.158, 6.73], [-6.318, -15.795, 6.73], [-3.156, -11.056, 6.664], [-3.156, -7.897, 6.664], [-3.156, -4.738, 6.664], [-3.156, -1.579, 6.664], [-3.156, -14.215, 6.664], [-3.156, -12.636, 7.898], [-3.156, -9.477, 7.898], [-3.156, -6.318, 7.898], [-3.156, -3.159, 7.898], [-3.156, -15.795, 7.898], [-0.038, -12.637, 8.64], [-0.038, -9.478, 8.64], [-0.038, -6.318, 8.64], [-0.038, -3.159, 8.64], [-0.038, -0.0, 8.64], [-1.953, -11.057, 9.856], [-1.953, -7.898, 9.856], [-1.953, -4.739, 9.856], [-1.953, -1.58, 9.856], [-1.953, -14.216, 9.856], [-4.373, -11.057, 9.856], [-4.373, -7.898, 9.856], [-4.373, -4.739, 9.856], [-4.373, -1.58, 9.856], [-4.373, -14.216, 9.856], [-3.163, -12.636, 9.856], [-3.163, -9.477, 9.856], [-3.163, -6.318, 9.856], [-3.163, -3.159, 9.856], [-3.163, 0.0, 9.856], [0.0, -11.057, 9.856], [0.0, -7.898, 9.856], [0.0, -4.739, 9.856], [0.0, -1.58, 9.856], [0.0, -14.216, 9.856], [-6.354, -12.643, 11.112], [-6.345, -9.474, 11.097], [-6.368, -6.328, 11.106], [-6.33, -3.157, 11.093], [-6.356, -0.003, 11.106], [-3.118, -12.648, 11.8], [-3.094, -9.477, 11.791], [-3.14, -6.331, 11.802], [-3.103, -3.169, 11.794], [-3.117, -0.005, 11.794], [-5.077, -11.07, 13.0], [-5.091, -7.944, 13.056], [-5.096, -4.751, 13.012], [-5.088, -1.625, 13.054], [-5.074, -14.246, 13.052], [-1.169, -11.097, 13.17], [-1.178, -7.918, 13.279], [-1.19, -4.787, 13.175], [-1.173, -1.602, 13.198], [-1.166, -14.244, 13.274], [0.064, -12.665, 13.144], [0.034, -9.518, 13.124], [0.053, -6.35, 13.13], [0.02, -3.201, 13.114], [0.056, -0.034, 13.136], [-3.134, -11.066, 12.998], [-3.142, -7.909, 13.024], [-3.156, -4.75, 13.011], [-3.136, -1.597, 13.006], [-3.131, -14.225, 13.022], [-3.229, -12.602, 14.26], [-3.11, -9.487, 14.195], [-3.337, -6.303, 14.252], [-3.135, -3.152, 14.227], [-3.193, -0.011, 14.191], [-8.473, -11.442, 15.884], [-6.142, -10.026, 15.632], [-10.086, -8.91, 15.983], [-9.543, -15.0, 16.018], [-7.087, -13.795, 15.637], [-11.144, -12.473, 15.682], [-7.996, -17.453, 15.861], [-5.713, -16.123, 15.64], [-8.897, -21.137, 15.945], [-6.566, -19.712, 15.602], [-10.553, -18.6, 15.902], [-7.494, -23.525, 15.751], [-11.566, -22.151, 15.597], [-10.471, -10.802, 17.789], [-7.993, -9.58, 17.746], [-5.593, -8.305, 17.748], [-11.462, -14.377, 17.748], [-8.998, -13.206, 17.8], [-6.536, -12.005, 17.693], [-9.964, -16.853, 17.832], [-7.5, -15.614, 17.762], [-10.938, -20.503, 17.764], [-8.475, -19.305, 17.771], [-6.05, -18.053, 17.735], [-9.46, -22.924, 17.812], [-6.98, -21.703, 17.727], [-8.489, -11.38, 19.712], [-6.056, -10.165, 19.712], [-9.949, -8.95, 19.712], [-9.462, -15.025, 19.712], [-7.029, -13.81, 19.712], [-10.922, -12.595, 19.712], [-8.002, -17.456, 19.712], [-5.569, -16.24, 19.712], [-8.976, -21.101, 19.712], [-6.542, -19.886, 19.712], [-10.435, -18.67, 19.712], [-7.516, -23.531, 19.712], [-11.409, -22.316, 19.712], [-10.435, -10.773, 21.658], [-8.002, -9.558, 21.658], [-5.569, -8.343, 21.658], [-11.409, -14.418, 21.658], [-8.976, -13.203, 21.658], [-6.542, -11.988, 21.658], [-9.949, -16.848, 21.658], [-7.516, -15.633, 21.658], [-10.922, -20.493, 21.658], [-8.489, -19.278, 21.658], [-6.056, -18.063, 21.658], [-9.462, -22.923, 21.658], [-7.029, -21.708, 21.658]]}, "structure_relaxed_by_DFT": {"cell_angstrom": [[-6.326, 0.0, 0.0], [0.0, -15.796, 0.0], [0.0, 0.0, 27.158]], "elements": ["O", "O", "O", "O", "O", "O", "O", "O", "O", "O", "O", "O", "O", "O", "O", "Ir", "Ir", "Ir", "Ir", "Ir", "Ir", "Ir", "Ir", "Ir", "Ir", "O", "O", "O", "O", "O", "O", "O", "O", "O", "O", "O", "O", "O", "O", "O", "O", "O", "O", "O", "O", "Ir", "Ir", "Ir", "Ir", "Ir", "Ir", "Ir", "Ir", "Ir", "Ir", "O", "O", "O", "O", "O", "O", "O", "O", "O", "O", "O", "O", "O", "O", "O", "O", "O", "O", "O", "O", "Ir", "Ir", "Ir", "Ir", "Ir", "Ir", "Ir", "Ir", "Ir", "Ir", "O", "O", "O", "O", "O", "Pd", "Pd", "Pd", "Pd", "Pd", "Pd", "Pd", "Pd", "Pd", "Pd", "Pd", "Pd", "Pd", "Pd", "Pd", "Pd", "Pd", "Pd", "Pd", "Pd", "Pd", "Pd", "Pd", "Pd", "Pd", "Pd", "Pd", "Pd", "Pd", "Pd", "Pd", "Pd", "Pd", "Pd", "Pd", "Pd", "Pd", "Pd", "Pd", "Pd", "Pd", "Pd", "Pd", "Pd", "Pd", "Pd", "Pd", "Pd", "Pd", "Pd", "Pd", "Pd"], "positions_angstrom": [[-3.16, -12.636, 5.5], [-3.16, -9.477, 5.5], [-3.16, -6.317, 5.5], [-3.16, -3.158, 5.5], [-3.16, -15.795, 5.5], [-5.11, -11.056, 6.649], [-5.11, -7.897, 6.649], [-5.11, -4.738, 6.649], [-5.11, -1.579, 6.649], [-5.11, -14.216, 6.649], [-1.201, -11.056, 6.635], [-1.201, -7.897, 6.635], [-1.201, -4.738, 6.635], [-1.201, -1.579, 6.635], [-1.201, -14.215, 6.635], [-6.318, -12.636, 6.73], [-6.318, -9.477, 6.73], [-6.318, -6.318, 6.73], [-6.318, -3.158, 6.73], [-6.318, -15.795, 6.73], [-3.156, -11.056, 6.664], [-3.156, -7.897, 6.664], [-3.156, -4.738, 6.664], [-3.156, -1.579, 6.664], [-3.156, -14.215, 6.664], [-3.156, -12.636, 7.898], [-3.156, -9.477, 7.898], [-3.156, -6.318, 7.898], [-3.156, -3.159, 7.898], [-3.156, -15.795, 7.898], [-0.038, -12.637, 8.64], [-0.038, -9.478, 8.64], [-0.038, -6.318, 8.64], [-0.038, -3.159, 8.64], [-0.038, -0.0, 8.64], [-1.953, -11.057, 9.856], [-1.953, -7.898, 9.856], [-1.953, -4.739, 9.856], [-1.953, -1.58, 9.856], [-1.953, -14.216, 9.856], [-4.373, -11.057, 9.856], [-4.373, -7.898, 9.856], [-4.373, -4.739, 9.856], [-4.373, -1.58, 9.856], [-4.373, -14.216, 9.856], [-3.163, -12.636, 9.856], [-3.163, -9.477, 9.856], [-3.163, -6.318, 9.856], [-3.163, -3.159, 9.856], [-3.163, 0.0, 9.856], [0.0, -11.057, 9.856], [0.0, -7.898, 9.856], [0.0, -4.739, 9.856], [0.0, -1.58, 9.856], [0.0, -14.216, 9.856], [-6.341, -12.642, 11.096], [-6.337, -9.474, 11.076], [-6.365, -6.327, 11.087], [-6.323, -3.157, 11.076], [-6.351, -0.002, 11.083], [-3.124, -12.654, 11.798], [-3.098, -9.474, 11.788], [-3.149, -6.333, 11.8], [-3.11, -3.17, 11.791], [-3.117, -0.004, 11.793], [-5.076, -11.076, 12.985], [-5.096, -7.943, 13.035], [-5.1, -4.757, 12.988], [-5.088, -1.63, 13.026], [-5.077, -14.252, 13.031], [-1.178, -11.094, 13.097], [-1.19, -7.919, 13.228], [-1.205, -4.782, 13.099], [-1.187, -1.606, 13.142], [-1.174, -14.243, 13.225], [0.053, -12.67, 13.12], [0.028, -9.52, 13.104], [0.034, -6.35, 13.105], [0.012, -3.204, 13.094], [0.045, -0.04, 13.109], [-3.138, -11.068, 12.975], [-3.15, -7.913, 13.009], [-3.165, -4.753, 12.99], [-3.142, -1.602, 12.987], [-3.134, -14.229, 13.008], [-3.2, -12.598, 14.245], [-3.079, -9.495, 14.182], [-3.314, -6.302, 14.236], [-3.124, -3.161, 14.21], [-3.149, -0.021, 14.176], [-8.486, -11.436, 15.842], [-6.17, -10.048, 15.644], [-10.156, -8.883, 15.923], [-9.56, -14.968, 15.98], [-7.091, -13.799, 15.615], [-11.142, -12.455, 15.643], [-7.99, -17.462, 15.801], [-5.7, -16.131, 15.64], [-8.905, -21.11, 15.914], [-6.561, -19.758, 15.609], [-10.588, -18.563, 15.852], [-7.512, -23.52, 15.7], [-11.535, -22.165, 15.576], [-10.491, -10.779, 17.725], [-8.032, -9.563, 17.687], [-5.63, -8.292, 17.71], [-11.49, -14.352, 17.7], [-9.013, -13.196, 17.752], [-6.552, -11.984, 17.661], [-9.979, -16.833, 17.763], [-7.512, -15.611, 17.707], [-10.957, -20.475, 17.707], [-8.498, -19.287, 17.719], [-6.075, -18.038, 17.701], [-9.48, -22.91, 17.749], [-6.986, -21.695, 17.681], [-8.509, -11.365, 19.631], [-6.076, -10.15, 19.631], [-9.969, -8.935, 19.631], [-9.482, -15.01, 19.631], [-7.049, -13.795, 19.631], [-10.942, -12.58, 19.631], [-8.023, -17.44, 19.631], [-5.589, -16.225, 19.631], [-8.996, -21.085, 19.631], [-6.563, -19.87, 19.631], [-10.456, -18.655, 19.631], [-7.536, -23.515, 19.631], [-11.429, -22.3, 19.631], [-10.456, -10.757, 21.577], [-8.023, -9.542, 21.577], [-5.589, -8.327, 21.577], [-11.429, -14.402, 21.577], [-8.996, -13.187, 21.577], [-6.563, -11.972, 21.577], [-9.969, -16.832, 21.577], [-7.536, -15.617, 21.577], [-10.942, -20.478, 21.577], [-8.509, -19.262, 21.577], [-6.076, -18.047, 21.577], [-9.482, -22.908, 21.577], [-7.049, -21.692, 21.577]]}, "run_times": ["search of a film's placings with PET-MAD (142 atoms): 77 s on 16 vCPUs (AMD EPYC).", "r²SCAN+rVV10 relaxation of a slab, 5 runs (52 to 142 atoms): 39 to 792 s each on 16 vCPUs (AMD EPYC, Intel Xeon)."]}